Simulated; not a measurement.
{"formula": "Ca3Co2Te2O12", "space_group": "P1", "property": "orbital make-up of the electronic states", "method": {"name": "r²SCAN+U (U = 2.3 eV on Co), with Löwdin's projections of the states", "program": "our DFT code", "known_error": "In our tests on eleven compounds of Cr to Ni, VASP's U, which acts on other orbitals than our DFT code's, gave the d states 1 to 9 points more of the valence edge, in one made the lowest empty state another band's, and moved the d states' centre up by up to 0.4 eV and the anion's p down by up to 0.6 in the five where those were compared, while another choice of orbitals often changes a share by 10 to 60% of itself."}, "notes": ["Our DFT code projects the states on free atoms' orbitals, made orthogonal by Löwdin's method, and our own script averages over energy, so counts and shares are approximate.", "A shell's centre is the mean energy of the middle 80% of its filled states, over all its element's atoms, and its marks are the means around their 10% and 90% points. Its count includes its share of the bonds, so a formally empty shell has one too.", "What a shell has below the lowest energy that is counted, as in the 2s bands of N, O and F, is left out, so its count can be short.", "Energies are from the valence-band top, and states are counted down to −12 eV, or −17 for Te 5s. A shell may have gaps between its marks, so its centre is a mean and needn't be a level. Weight in a distant band can pull a mark far out, and the centre too.", "The U lowers the filled states of the shell that it acts on and raises the empty ones, so these figures depend on its size.", "The shares of the highest filled and the lowest empty state are means over any states that are degenerate with them. Those within 0.3 eV can differ, since a flatter band nearby can outweigh that state.", "The rest of the states lies in shells that aren't named, such as most elements' outer s, or in no orbital, as between the atoms. Most metals' empty p shells aren't projected on, so their neighbours' counts and shares take in part of that weight.", "The empty d shell of Ca is projected on for the shares, and not for the counts.", "The d shell of Ca is wide enough to take in part of the neighbours' states, so its weight in the filled states can be too high.", "These states are calculated without spin–orbit coupling, which would split Te 5p.", "The remaining notes are on the crystal's structure and ground state.", "In our tests on oxides, the gap in r²SCAN with a U missed measured ones by 0.5 eV on average, and was about as often too wide as too narrow.", "r²SCAN+U can choose the wrong magnetic order, or give one to a crystal that really has none."], "caution": "The crystal's structure or ground state is in some doubt; see the notes after the results.", "structure": {"cell": {"a": 5.344, "b": 5.434, "c": 7.742, "alpha": 90.49, "beta": 90.75, "gamma": 92.08}, "sites": [["Ca", "1a", 0, 0, 0], ["Ca", "1a", 0.0143, 0.9097, 0.4969], ["Ca", "1a", 0.4925, 0.4024, 0.4992], ["Co", "1a", 0.511, 0.9481, 0.7592], ["Co", "1a", 1.0006, 0.4518, 0.2353], ["Te", "1a", 0.0101, 0.4568, 0.7534], ["Te", "1a", 0.5072, 0.9412, 0.2426], ["O", "1a", 0.092, 0.432, 0.9894], ["O", "1a", 0.2102, 0.1762, 0.7024], ["O", "1a", 0.2288, 0.1493, 0.2871], ["O", "1a", 0.2912, 0.6621, 0.301], ["O", "1a", 0.2983, 0.6718, 0.6949], ["O", "1a", 0.422, 0.9272, 0.0058], ["O", "1a", 0.5858, 0.9729, 0.4866], ["O", "1a", 0.7213, 0.2338, 0.7829], ["O", "1a", 0.7262, 0.2359, 0.2104], ["O", "1a", 0.8064, 0.7634, 0.2171], ["O", "1a", 0.8291, 0.7509, 0.7801], ["O", "1a", 0.9244, 0.4675, 0.5092]], "relaxed_in": "r²SCAN+U (U = 2.3 eV on Co)", "starting_structure": "a calculated one from the Alexandria database"}, "values": {"filled_shells": {"Co 3d": {"electrons_per_atom": 6.8, "centre_eV": -4.64, "lower_mark_eV": -6.8, "upper_mark_eV": -1.1}, "Te 5s": {"electrons_per_atom": 0.7, "centre_eV": -9.49, "lower_mark_eV": -9.8, "upper_mark_eV": -6.6}, "Te 5p": {"electrons_per_atom": 1.2, "centre_eV": -5.37, "lower_mark_eV": -6.7, "upper_mark_eV": -2.7}, "O 2p": {"electrons_per_atom": 5.1, "centre_eV": -2.2, "lower_mark_eV": -5.8, "upper_mark_eV": -0.4}}, "shares_within_0.3_eV_of_the_valence_band_top_percent": {"O 2p": 88, "Co 3d": 9, "Ca 3d": 1, "the rest": 2}, "shares_within_0.3_eV_of_the_conduction_band_bottom_percent": {"Co 3d": 80, "O 2p": 18, "Ca 3d": 1, "the rest": 1}, "shares_of_the_highest_filled_state_percent": {"O 2p": 89, "Co 3d": 8, "Ca 3d": 1, "the rest": 2}, "shares_of_the_lowest_empty_state_percent": {"Co 3d": 78, "O 2p": 16, "Te 5s": 2, "Te 5p": 1, "the rest": 3}}, "ground_state": {"method": "r²SCAN+U", "program": "our DFT code", "energy_above_hull_meV_per_atom": 97, "magnetic_order": "antiferromagnetic", "kind_of_order_is_decided_in_this_method": false}, "notes_on_the_results": {"notes": ["The remaining notes are on the crystal's structure and ground state.", "The electrons with a U may settle in several states, and this is the lowest that a search found in this cell."]}, "run_times": {"this_property": ["Our DFT code, r²SCAN+U single point with density of states, 2 runs (38 atoms, 4×4×4 k-mesh, 392-point k-mesh for the density of states, spin-polarised): 7.1 to 7.3 min each on 16 vCPUs (AMD EPYC).", "Of these, the runs added for the analysis of the shells (methods run: r²SCAN+U) used 2.0 vCPU-hours.", "Of these, the runs added for the analysis of the band edges (methods run: r²SCAN+U) used 1.9 vCPU-hours.", "A calculation may also rest on runs that weren't added for it."]}}